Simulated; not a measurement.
{"formula": "Tl2Cu2AuBr6", "space_group": "P-1", "property": "magnetic ground state among collinear orders", "method": {"name": "r²SCAN+rVV10", "program": "dft", "known_error": "On insulators without a U in our tests, it told rightly whether a magnet has a net moment or is an antiferromagnet in 124 of 135, missed measured ordered moments by 0.4 μB on average, and gave an order to 9 of 22 that really have none. Its competing phases and elements may have used any of our builds. Put on one zero, their energies agreed within 0.13 meV per atom in nine of ten, but about one magnetic run in fifty ended in another state."}, "notes": ["The moments are spins alone, and a site's is that within a sphere whose radius is about 0.4 of its atom's shortest bond.", "A label such as Br3 counts that element's sites, in the structure's order.", "The values with spin–orbit coupling rest on a further run, with no atom moved and the spins started along c. All the others leave it out.", "r²SCAN binds monovalent Cu in halides too weakly against divalent Cu and the metal, by 0.3 to 0.5 eV for each Cu atom in our tests against measurement. So it makes the real CuCl, CuBr and CuI unstable, and halides with less Cu too stable."], "caution": "Some of these results are doubtful; see the notes after them.", "structure": {"cell": {"a": 5.96, "b": 7.301, "c": 7.692, "alpha": 116.21, "beta": 92.22, "gamma": 93.7}, "sites": [["Tl", "2i", 0.2756, 0.7976, 0.5987], ["Cu", "2i", 0.2765, 0.4798, 0.9543], ["Au", "1a", 0, 0, 0], ["Br", "2i", 0.2367, 0.2635, 0.6215], ["Br", "2i", 0.2399, 0.3539, 0.1885], ["Br", "2i", 0.2886, 0.8392, 0.1314]], "relaxed_in": "r²SCAN+rVV10", "starting_structure": "a calculated one from the Alexandria database"}, "values": {"magnetic_order": "antiferromagnetic", "kind_of_order_is_decided_in_this_method": true, "net_moment_μB_per_formula_unit": 0.0, "site_moments_μB": {"Au": [0.23, -0.23], "Br3": [0.05, -0.05], "Br2": [0.07, -0.07]}, "with_spin_orbit": {"sizes_of_spin_moments_μB": {"Au": 0.24}}, "without_it_on_the_same_k_points": {"sizes_of_spin_moments_μB": {"Au": 0.23}}, "list_of_orders": [{"order": "the ground state's order (spins opposed in all of the Au–Au pairs at 5.98 Å and all at 7.27 Å)", "energy_meV_per_magnetic_atom": -19.8}, {"order": "spins opposed in none of the Au–Au pairs at 5.98 Å and all at 7.27 Å", "energy_meV_per_magnetic_atom": -16.9}, {"order": "no moments", "energy_meV_per_magnetic_atom": 0}]}, "ground_state": {"method": "r²SCAN+rVV10", "program": "dft", "energy_above_hull_meV_per_atom": 76}, "notes_on_the_results": {"notes": ["By their coarse meshes of k-points, the list's energies can be several meV off.", "The crystal's relaxation began in space group C2/m with 11 atoms in the primitive cell, and didn't keep that symmetry.", "Spins are opposed in all of the Au–Au pairs at 5.96 Å and in all at 7.30 Å. The spins form alternating (1 −1 0) layers, 4.6 Å apart.", "This is the lowest state found from 12 collinear starts. The list's distances and energies, per Au, are from rougher runs with fewer k-points, on the structure to which parallel spins first relaxed. With the two compared states relaxed and with the full k-points, this state lies 27 meV per Au below the state without moments.", "The state without moments gains 14.1 meV per Au by a distortion that changes the crystal's symmetry, to which an opposed order led, and the comparison allows for that.", "In r²SCAN+rVV10, a gap as narrow as this crystal's is often half the real one, or less."]}}